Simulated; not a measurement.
{"formula": "CaPdAl", "space_group": "P-62m", "property": "optical response and colour of a metal", "method": {"name": "r²SCAN", "program": "dft", "known_error": "In our tests on 21 metals, its reflectance near 633 nm missed the measured one by 4 percentage points in the median, but by 19 to 28 in copper, TiN and AuAl₂, and in an earlier test by 38 in VN."}, "notes": ["The spectrum is that of independent particles, without local fields or spin–orbit coupling. The free electrons' damping isn't calculated, but taken as 0.1 eV. The transitions between bands are smeared by 0.1 eV, and their lifetimes, which would smooth peaks and dips, are left out.", "A reflectance is a flat surface's at normal incidence, and the colour is that of its mirror reflection in daylight. They and ε are means over polarisations. The film is free-standing and has that mean ε, and the sunlight is AM1.5G. The sphere is far smaller than the wavelength, and a value for a range is a mean over photon energy. The dip is the lowest clear local minimum from 390 to 750 nm, and its place is only rough.", "The lowest plasmon is taken as the first energy at which ε₁ rises through zero with an ε₂ under 2, or under 5 if that zero is sharp. The strongest peak of energy loss can lie far higher. Over 8 eV ε₁ often grazes zero, so the plasmon can be many eV wide, and another zero could have counted. Its energy hasn't been tested against measurement."], "values": {"unscreened_plasma_energy_of_free_electrons_eV": 4.44, "least_unscreened_plasma_energy_over_polarisations_eV": 3.49, "polarisation_of_plasmon_and_onset": "across c", "lowest_plasmon_eV": 12.61, "interband_onset_eV": null, "reflectance_percent": {"450 nm": 44, "550 nm": 65, "633 nm": 65, "650 nm": 66}, "permittivity_at_633_nm": {"ε1": -9.3, "ε2": 10}, "dip_in_reflectance": {"wavelength_nm": 400, "reflectance_percent": 38}, "interband_ε2": {"0.5 eV": 103, "0.75 eV": 54, "1 eV": 27, "1.25 eV": 24, "1.5 eV": 16, "2 eV": 9.7, "3 eV": 7.4, "5 eV": 3.7}, "plasmonic_quality_−ε1/ε2_at_633_nm": 0.88, "colour_CIELAB": {"L*": 84, "a*": -4, "b*": 17, "C*": 18}, "sunlight_absorbed_by_an_opaque_piece_percent": 35, "daylight_through_a_10_nm_film_percent": 42, "width_of_hyperbolic_range_eV": 0.0, "absorption_of_a_small_sphere_in_water_um2_per_um3": {"400 to 700 nm": 29, "700 to 1350 nm": 5.3}, "mean_interband_ε2_from_800_to_2500_nm": 41}, "structure": {"cell": {"a": 6.94, "c": 4.341}, "sites": [["Ca", "3f", 0.418, 0, 0], ["Pd", "1a", 0, 0, 0], ["Pd", "2d", "1/3", "2/3", 0.5], ["Al", "3g", 0.7672, 0, 0.5]], "relaxed_in": "r²SCAN", "starting_structure": "a calculated one from the Open Quantum Materials Database"}, "ground_state": {"method": "r²SCAN", "program": "dft", "energy_above_hull_meV_per_atom": 52, "magnetic_order": "none"}, "notes_on_the_results": {"notes": ["The free electrons' plasma energy is 4.44 eV (4.8 across c and 3.5 along c). The plasmon is given for light polarised across c, where the crystal conducts best. That polarisation's ε₁ first rises through zero at 8.14 eV, but with an ε₂ of 2.3 that is too damped to count as a plasmon. With such a loss a zero counts only if its width is under a fifth of its energy, and this one's width is 4.42 eV. The lowest zero that is sharp, or has little loss, is the plasmon at 12.61 eV.", "Up to 8 eV, the mean ε₂ of the transitions between bands has a local peak of 10 at 3.4 eV. For light polarised across c, the ε₂ of the transitions between bands is already over 1 at 0.3 eV, the lowest energy that is looked at, so no onset is given. A clear window, in which it stays under 1 just above the plasmon, is looked for only where the plasmon lies under 5 eV.", "At 633 nm, by axis, ε is −15 + 9.9i across c and 1.4 + 12i along c. Depending on the polarisation, it reflects 77% across c and 43% along c, a contrast of 34 points.", "Between 0.5 and 5 eV, a small sphere of it in water absorbs with its most prominent peak at 2.64 eV, where its cross-section for each volume is 46 μm² per μm³ and ε is −3.5 + 4.7i for the polarisation that absorbs most. By 5 eV that cross-section has risen further, to 134. The sphere's plasmon needs ε₁ near −3.5 and a small ε₂.", "From 1.52 eV to 3.37 eV, ε₁ is negative for one polarisation and positive for another. But to count as hyperbolic it has to be larger in size than ε₂ in both, and no such range is 0.05 eV wide. Within that stretch it comes nearest at 2.08 eV, where ε is −13 + 7.7i across c and 3.5 + 13i along c.", "The remaining notes are on the crystal's structure and ground state.", "The crystal lies 52 meV per atom above another structure of this formula, one from the Materials Project in space group Pbcm."]}, "run_times": {"this_property": ["r²SCAN single point with independent-particle optics (9 atoms, 490 k-points, 133 bands, k·p interpolation between the k-points): 2.6 min on 4 vCPUs (Intel Xeon)."]}}